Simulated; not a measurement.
{"formula": "Co2ZnGe", "space_group": "Fm-3m", "property": "orbital make-up of the electronic states", "method": {"name": "r²SCAN, with Löwdin's projections of the states", "program": "our DFT code", "known_error": "In our tests on 61 crystals, our DFT code and VASP agreed within 0.05 eV on a centre and 1 point on a share nine times in ten, but another choice of orbitals often changes a share by 10 to 60% of itself, and typically moves a centre by 0.1 eV, or by 0.3 for an early metal's d and 0.7 for a metal's p."}, "notes": ["Our DFT code projects the states on free atoms' orbitals, made orthogonal by Löwdin's method, and our own script averages over energy, so counts and shares are approximate.", "A shell's centre is the mean energy of the middle 80% of its filled states, over all its element's atoms, and its marks are the means around their 10% and 90% points. Its count includes its share of the bonds, so a formally empty shell has one too.", "In our tests against measurement (in arXiv:1505.05245 and arXiv:2007.11150), r²SCAN put the d states of Zn and Cd 1.6 to 3.2 eV too high.", "Energies are from the Fermi level, and states are counted down to −12 eV, or −17 for Zn 3d, Ge 4s and Ge 4p. A shell may have gaps between its marks, so its centre is a mean and needn't be a level. Weight in a distant band can pull a mark far out, and the centre too.", "Densities of states are of both spins, and are converged to about 5%, except beside narrow peaks and in dips. Those at the Fermi level are averaged over about 0.1 eV, so beside a steep edge they take in its tail.", "The rest of the states lies in shells that aren't named, such as most elements' outer s, or in no orbital, as between the atoms. Most metals' empty p shells aren't projected on, so their neighbours' counts and shares take in part of that weight.", "The remaining notes are on the crystal's structure and ground state.", "r²SCAN puts the magnetic metals Cr, Fe and Co too low in energy beside many of their compounds, so one that has been made can seem unstable, most of all where that element is among its competing phases.", "r²SCAN can give a metal moments that are too large, or that the real one lacks, and can choose the wrong order."], "caution": "The crystal's structure or ground state is in some doubt; see the notes after the results.", "values": {"filled_shells": {"Co 3d": {"electrons_per_atom": 8.1, "centre_eV": -1.83, "lower_mark_eV": -4.1, "upper_mark_eV": -0.7}, "Zn 3d": {"electrons_per_atom": 9.9, "centre_eV": -7.73, "lower_mark_eV": -8.0, "upper_mark_eV": -6.8}, "Ge 4s": {"electrons_per_atom": 1.4, "centre_eV": -10.15, "lower_mark_eV": -11.9, "upper_mark_eV": -5.8}, "Ge 4p": {"electrons_per_atom": 3.4, "centre_eV": -4.88, "lower_mark_eV": -8.0, "upper_mark_eV": -2.2}}, "states_at_the_fermi_level_per_eV_per_atom": 0.34, "mean_states_per_eV_per_atom_in_ranges_from_the_fermi_level": {"−1.5 to 0 eV": 1.31, "−0.3 to 0 eV": 0.42, "0 to 0.3 eV": 0.29, "0 to 1.5 eV": 0.49}, "shares_at_the_fermi_level_percent": {"Co 3d": 74, "Ge 4p": 12, "Ge 4s": 1, "Zn 3d": 1, "the rest": 11}, "states_at_the_fermi_level_per_eV_per_atom_of_its_element": {"Co 3d": 0.5, "Zn 3d": 0.016, "Ge 4s": 0.018, "Ge 4p": 0.17}}, "structure": {"cell": {"a": 5.691}, "sites": [["Co", "8c", 0.25, 0.25, 0.25], ["Zn", "4a", 0, 0, 0], ["Ge", "4b", 0.5, 0.5, 0.5]], "relaxed_in": "r²SCAN", "starting_structure": "a calculated one from the Materials Project"}, "ground_state": {"method": "r²SCAN", "program": "our DFT code", "energy_above_hull_meV_per_atom": 50, "magnetic_order": "antiferromagnetic"}, "notes_on_the_results": {"notes": ["Within 1.5 eV of the Fermi level the density of states, per eV and atom and averaged over about 0.1 eV, is highest (2.17) at −1.30 eV. It stays above half of that from −2.08 to −0.58 eV. Within 1.5 eV of the Fermi level it is lowest (0.27) at +0.25 eV.", "The remaining notes are on the crystal's structure and ground state.", "In its magnetic order, a distortion strains the crystal by up to 2.1%, which is averaged out in the structure that is given."]}, "run_times": {"this_property": ["Our DFT code, r²SCAN single point with density of states (8 atoms, 567 k-points, 3,072-point k-mesh for the density of states, spin-polarised): 38 s on 16 vCPUs (Intel Xeon)."]}}